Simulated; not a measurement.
{"formula": "Nb2Pt3", "space_group": "Immm", "property": "surface energy and work function", "of": {"face": "(1 1 0)", "termination": "Nb2Pt3, with Nb2Pt3 at 2.30 Å beneath it as cut"}, "method": {"name": "r²SCAN on a slab", "program": "dft", "known_error": "In our r²SCAN tests, work functions were 0.2 eV too low on average and up to 0.7 (37 faces of 16 crystals), and five elements' mean surface energies within 21% of measurement; compounds' are untested."}, "notes": ["The surface stress is rough: in our test on one face of a metal, it went from 0.8 to 1.9 N/m with the mesh and the thickness.", "The cut breaks 22.9 Nb–Pt (2.77 to 2.88 Å), 14.3 Pt–Pt (2.80 to 2.87 Å) and 5.7 Nb–Nb (2.80 Å) bonds per nm², for the two new faces together.", "The slab is bare and stoichiometric. A learned potential (PET-OMat) chose its cut and starting positions, from which r²SCAN relaxed it. A reconstruction may have been missed, and no other thickness was tried.", "The values leave out spin–orbit coupling."], "structure": {"cell": {"a": 2.797, "b": 4.018, "c": 14.283}, "sites": [["Nb", "4i", 0, 0, 0.3934], ["Pt", "2a", 0, 0, 0], ["Pt", "4i", 0, 0, 0.1977]], "relaxed_in": "r²SCAN", "starting_structure": "a calculated one from the Alexandria database", "slab": {"atoms": 30, "thickness_A": 13.8, "surface_cell": {"a": 4.9, "b": 7.55, "gamma": 108.9}}}, "values": {"surface_energy_J_per_m2": 2.1, "work_function_eV": 4.86, "tensile_surface_stress_averaged_over_directions_N_per_m": 3.0, "outer_atoms_move_out_from_slab_middle_A": {"Nb": -0.07, "Pt": -0.03}}, "ground_state": {"method": "r²SCAN", "program": "dft", "energy_above_hull_meV_per_atom": 21, "magnetic_order": "none"}, "run_times": {"this_property": ["The learned potential PET-OMat, first guess at the structure, which DFT may not use (5 atoms): 13 s on 4 vCPUs (AMD EPYC).", "The learned potential PET-OMat, screening and relaxations of candidate slabs, 3 runs (at most 112 atoms): from 19 s (1 face) to 64 s (13 faces) on 16 vCPUs (Intel Xeon), summing to 1.9 min.", "r²SCAN relaxation in a fixed cell (30 atoms, 64 k-points, cell with vacuum, 5 steps): 4 s on one H100 GPU.", "r²SCAN relaxation in a fixed cell (10 atoms, 117 k-points, cell with vacuum, 5 steps): 31 s on 4 vCPUs (Intel Xeon Platinum 8488C).", "r²SCAN relaxation in a fixed cell, 2 runs (cell with vacuum, 5 steps): 45 s (20 atoms, 65 k-points) and 48 s (40 atoms, 39 k-points) on 16 vCPUs (AMD EPYC).", "r²SCAN single point, 5 runs: from 23 s (10 atoms, 280 k-points, cell with vacuum) to 3.5 min (30 atoms, 144 k-points, cell with vacuum) on 4 vCPUs, summing to 7.4 min.", "r²SCAN single point, 3 runs: from 32 s (10 atoms, 1,360 k-points) to 85 s (20 atoms, 160 k-points, cell with vacuum) on 16 vCPUs, summing to 2.8 min.", "Together these used 2.2 vCPU-hours and 4 s of an H100.", "These runs were for 4 cuts of its faces together."]}}